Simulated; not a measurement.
{"formula": "MnRhSe2", "space_group": "Pmm2", "property": "magnetic ground state among collinear orders", "method": {"name": "r²SCAN+rVV10", "program": "dft", "known_error": "On metals of V to Ni other than oxides and halides in our tests, it told rightly whether a magnet has a net moment or is an antiferromagnet in 82 of 96, made strong magnets' net moments 14% too large on average, and gave moments to 13 of 22 that have no magnetic order. Its competing phases and elements may have used any of our builds. Put on one zero, their energies agreed within 0.13 meV per atom in nine of ten, but about one magnetic run in fifty ended in another state."}, "notes": ["The moments are spins alone, and a site's is that within a sphere whose radius is about 0.4 of its atom's shortest bond.", "A label such as Se1 counts that element's sites, in the structure's order.", "Plain r²SCAN's moments in the antiferromagnetic metals that we tested were about right where the measured ones are large, but 1 to 2 μB too high where those are about 2 μB or less. Plain r²SCAN also gives moments, small or large, to many metals that have no magnetic order.", "Without a U, r²SCAN+rVV10 can turn an insulating sulfide or selenide with moments into a metal, as r²SCAN did GaV₄S₈ in our tests, though most such metals had no gap in HSE06 either."], "caution": "Some of these results are doubtful; see the notes after them.", "structure": {"cell": {"a": 3.805, "b": 3.963, "c": 5.451}, "sites": [["Mn", "1a", 0, 0, 0], ["Rh", "1d", 0.5, 0.5, 0.0181], ["Se", "1b", 0, 0.5, 0.7356], ["Se", "1c", 0.5, 0, 0.2898]], "relaxed_in": "r²SCAN+rVV10", "starting_structure": "a calculated one from the Alexandria database"}, "values": {"magnetic_order": "antiferromagnetic", "kind_of_order_is_decided_in_this_method": true, "net_moment_μB_per_formula_unit": 0.0, "site_moments_μB": {"Mn": [3.51, -3.51], "Se1": [0.13, -0.13]}, "list_of_orders": [{"order": "the ground state's order (spins opposed in all of the Mn–Mn pairs at 3.80 Å, none at 3.96 Å, none at 5.45 Å and all at 5.49 Å)", "energy_meV_per_magnetic_atom": -45}, {"order": "spins opposed in all of the Mn–Mn pairs at 3.80 Å, none at 3.96 Å, all at 5.45 Å and all at 5.49 Å", "energy_meV_per_magnetic_atom": -35}, {"order": "spins opposed in none of the Mn–Mn pairs at 3.80 Å, all at 3.96 Å, none at 5.45 Å and all at 5.49 Å", "energy_meV_per_magnetic_atom": -7.5}, {"order": "spins opposed in none of the Mn–Mn pairs at 3.80 Å, none at 3.96 Å, all at 5.45 Å and none at 5.49 Å", "energy_meV_per_magnetic_atom": -0.6}, {"order": "parallel spins on Mn with Rh opposed", "energy_meV_per_magnetic_atom": 0}]}, "ground_state": {"method": "r²SCAN+rVV10", "program": "dft", "energy_above_hull_meV_per_atom": 244}, "notes_on_the_results": {"notes": ["By their coarse meshes of k-points, the list's energies can be several meV off.", "The crystal's relaxation began in space group Pm with 4 atoms in the primitive cell, and ended within 0.03 Å of the higher symmetry of space group Pmm2.", "Spins are opposed in all of the Mn–Mn pairs at 3.80 Å and in none at 3.96 Å. The spins form alternating (100) layers, 3.8 Å apart.", "This is the lowest state found from 18 collinear starts. The list's distances and energies, per Mn, are from rougher runs with fewer k-points, on one structure close to the final one. With the two compared states relaxed and with the full k-points, this state lies 34 meV per Mn below the state whose large Mn spins are parallel. The list leaves out further states, from +41 up."]}}